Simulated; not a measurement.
{"formula": "Nb2MnPd", "space_group": "P4/mmm", "property": "orbital make-up of the electronic states", "method": {"name": "r²SCAN, with Löwdin's projections of the states", "program": "our DFT code", "known_error": "In our tests on 61 crystals, our DFT code and VASP agreed within 0.05 eV on a centre and 1 point on a share nine times in ten, but another choice of orbitals often changes a share by 10 to 60% of itself, and typically moves a centre by 0.1 eV, or by 0.3 for an early metal's d and 0.7 for a metal's p."}, "notes": ["Our DFT code projects the states on free atoms' orbitals, made orthogonal by Löwdin's method, and our own script averages over energy, so counts and shares are approximate.", "A shell's centre is the mean energy of the middle 80% of its filled states, over all its element's atoms, and its marks are the means around their 10% and 90% points. Its count includes its share of the bonds, so a formally empty shell has one too.", "Energies are from the Fermi level, and states are counted down to −12 eV, or −17 for Nb 4d. A shell may have gaps between its marks, so its centre is a mean and needn't be a level. Weight in a distant band can pull a mark far out, and the centre too.", "Densities of states are of both spins, and are converged to about 5%, except beside narrow peaks and in dips. Those at the Fermi level are averaged over about 0.1 eV, so beside a steep edge they take in its tail.", "The rest of the states lies in shells that aren't named, such as most elements' outer s, or in no orbital, as between the atoms. Most metals' empty p shells aren't projected on, so their neighbours' counts and shares take in part of that weight.", "The remaining notes are on the crystal's structure and ground state.", "r²SCAN can give a metal moments that are too large, or that the real one lacks, and can choose the wrong order."], "structure": {"cell": {"a": 2.829, "c": 8.057}, "sites": [["Nb", "2g", 0, 0, 0.2449], ["Mn", "1c", 0.5, 0.5, 0], ["Pd", "1d", 0.5, 0.5, 0.5]], "relaxed_in": "r²SCAN", "starting_structure": "a calculated one from the Alexandria database"}, "values": {"filled_shells": {"Nb 4d": {"electrons_per_atom": 4.3, "centre_eV": -2.16, "lower_mark_eV": -4.6, "upper_mark_eV": -0.5}, "Mn 3d": {"electrons_per_atom": 5.5, "centre_eV": -2.78, "lower_mark_eV": -4.1, "upper_mark_eV": -1.1}, "Pd 4d": {"electrons_per_atom": 9.2, "centre_eV": -3.62, "lower_mark_eV": -4.9, "upper_mark_eV": -1.7}}, "states_at_the_fermi_level_per_eV_per_atom": 0.47, "mean_states_per_eV_per_atom_in_ranges_from_the_fermi_level": {"−1.5 to 0 eV": 0.97, "−0.3 to 0 eV": 0.56, "0 to 0.3 eV": 0.48, "0 to 1.5 eV": 0.89}, "shares_at_the_fermi_level_percent": {"Nb 4d": 66, "Mn 3d": 12, "Pd 4d": 7, "the rest": 16}, "states_at_the_fermi_level_per_eV_per_atom_of_its_element": {"Nb 4d": 0.61, "Mn 3d": 0.22, "Pd 4d": 0.12}}, "ground_state": {"method": "r²SCAN", "program": "our DFT code", "energy_above_hull_meV_per_atom": 129, "magnetic_order": "antiferromagnetic"}, "notes_on_the_results": {"notes": ["Within 1.5 eV of the Fermi level the density of states, per eV and atom and averaged over about 0.1 eV, is highest (1.44) at −1.25 eV. Within 1.5 eV of the Fermi level it is lowest (0.46) at +0.10 eV."]}, "run_times": {"this_property": ["Our DFT code, r²SCAN single point with density of states (8 atoms, 507 k-points, 2,116-point k-mesh for the density of states, spin-polarised): 27 s on 16 vCPUs (Intel Xeon)."]}}